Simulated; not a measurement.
{"film": "amorphous InGaZnO₄", "defect": "one H in an oxygen vacancy", "method": "Plane-wave PAW DFT in VASP 6.6.1, with the potentials In_d, Ga_d_GW, Zn, O and H, at 450 eV, in a periodic amorphous cell of about 72 metal atoms, made self-consistent at the one k-point (¼, ¼, ¼). Each run begins with a rough one in PBEsol, which in a charged cell gives a BRMIX warning, as it starts from neutral atoms. Every run is a single point at a structure that r²SCAN relaxed in our DFT code, in a cell that a learned potential had quenched. A defect's structure is a minimum from a search about one site. It needn't be the lowest there, nor its charge the stable one. The cell has one defect for about 100 O, and a uniform background cancels any charge. Its O are matched to the perfect film's by the least movement, which also names any vacant site, and a distance from the defect is from the nearest of that site and its H. r²SCAN and LAK are meta-GGAs, and HSE06 is a screened hybrid. A shift is a core electron's binding energy, as XPS sees it, less its element's mean in the perfect cell. An initial-state shift has no hole, and is that of the depth of r²SCAN's 1s level, for the metals too. A shift with the hole comes from the cost in total energy of taking an electron from one atom's O 1s, In 3d, Ga 2p or Zn 2p shell and out of the cell, while the valence electrons relax, without spin, and the atoms and the other core electrons are held. That cost less the 1s level's depth is set against its mean over eight O, or two atoms of that metal, drawn at random from the perfect cell, and the difference is added to the initial-state shift. A defect's cell is aligned with the perfect one on the levels of the half of the atoms that lie furthest from the defect. The atoms described are any hydroxyl's O, the nearest metal to any H on metal and, where electrons are trapped, the nearby metal or pair of metals whose spheres gain most s electrons in r²SCAN. Beside an H, those must also match the metals that hold the electrons in our DFT code. If that leaves no O or no metal, the most changed one is added, which is that within 4 Å whose 1s level the defect moves most, up or down. In, Ga and Zn count as bonded to O within 2.65, 2.35 and 2.5 Å, and to H within 2.45, 2.2 and 2.25, and H to O within 1.3.", "film's_making": "The film is modelled by 8 cubic, periodic and stoichiometric cells of 168 atoms, with no surface and no hydrogen of their own. A learned potential cooled each from a melt, at 10 K/ps from 1,900 to 700 K, at no pressure. r²SCAN relaxed the cells to zero pressure, though a cube keeps a shear stress of about 1 GPa, and aged them: it put a vacancy (neutral, and +2) or a proton at each O, or a hydride beside each metal atom, relaxed, undid that and relaxed again, and kept any form that was over 0.04 eV lower with no O–O or metal–metal bond. A wider search can still find lower ones. A sputtered or ALD film isn't made so, and its structure may differ.", "known_errors": "An initial-state shift can have the wrong sign beside a defect: in our first 450 or so defects, r²SCAN's hole added 0.4 to 1.0 eV at a hydroxyl, and took 0.3 to 1.0 eV from a metal with trapped electrons, 0.2 ± 0.1 from a hydride's metal and 0.1 ± 0.2 from an O beside a vacancy. Beside a charged defect that was alone, with no free carriers, the shifts would be roughly 0.2 eV higher for each positive charge and lower for each negative one, which can be 100% of them, and that isn't added. The few drawn atoms leave the zero of the shifts with a hole unsure by about 0.04 eV, or 8% of a shift of 0.5 eV. In five defects' cells, a cutoff of 600 eV or four k-points moved r²SCAN's shifts by at most 0.01 eV, or 2% of their mean size. Between gases, such shifts were within about 5% of those of PySCF with all electrons, though each metal had only two or three gases. No larger cell was tried, and no second code has repeated a film.", "lab_check": "Against hydroxyls' measured O 1s shifts in eight crystalline hydroxides and oxyhydroxides, r²SCAN's were 14% (0.16 eV) off on average, mostly too small, which passes our bar of 25%. LAK's and HSE06's were 12% off. In amorphous InGaZnO₄, ZnGa₂O₄ and ZnAl₂O₄, seven separations of O 1s from a metal's line, less the same in that metal's own oxide, were 92% (0.23 eV) off in r²SCAN, which misses that bar, though the sources themselves scatter by 0.1 to 0.3 eV. The shifts of metal–metal bonds in GaSe and InSe had the right sign and were 33% too small, but are too few for a test. No shift at a vacancy or a hydride was checked.", "series": "XPS shifts: single H atoms in oxygen vacancies in amorphous InGaZnO₄", "cell": {"name": "cell 5, site 102, from a later search", "atoms_with_no_defect": "In24 Ga24 Zn24 O96", "side_Å": 12.84, "film's_density_g/cm³": 5.84}, "charge": "−1", "hydrogen_is": "H on metal", "metals_about_the_vacant_site_in_the_perfect_film": "In2GaZn", "atoms_within_4_Å_of_the_defect_or_described_below,_by_their_numbers_in_this_cell,_xyz_in_Å": "the vacant site: 0.79 0.95 0.66; H 167: 0.00 0.00 0.00; Zn 68: 0.08 -1.13 -1.36; In 2: 0.57 2.75 0.66; In 15: -1.75 0.58 0.19; Zn 52: 2.37 1.10 -0.36; Ga 44: 0.31 0.25 2.85; O 100: -1.28 -0.37 2.06; O 81: -1.57 -0.13 -2.00; O 98: 1.88 -0.22 -1.70; O 93: -0.10 2.07 2.91; O 101: 0.24 -2.76 -0.29; O 128: -1.49 2.61 0.39; O 136: 2.25 0.51 3.07; O 91: 3.87 0.64 0.89; O 95: 1.09 -1.69 2.41; Ga 29: 3.47 1.74 2.33; O 119: 0.56 3.48 -1.41; Ga 38: 0.07 -2.95 1.48; In 10: 3.19 -1.21 2.01; O 73: -3.70 0.03 -0.09; O 72: 3.50 2.66 -1.42; O 161: 3.44 3.46 1.80; O 108: 0.99 4.78 1.26; Zn 61: -1.13 0.57 -3.69; Zn 57: -3.37 -0.97 -1.69; Ga 31: 1.94 3.09 -2.46; O 141: 3.53 -1.91 0.15", "about_this_form": ["A wider search in r²SCAN has since found a lower form at this site and charge.", "In r²SCAN this form's highest filled level lies over the conduction edge or within 0.3 eV of it, so in a larger cell the band may take its electrons.", "Its H is bonded as at charge +1, and metals nearby trap the two further electrons. Except in Ga-rich films with no In, such forms nearly always lie over their site's form at +1 in HSE06, even with the Fermi level at the conduction edge."], "atoms": [{"line": "O 1s of atom 81", "is": "the most changed O within 4 Å", "neighbours_(and_how_many_O_each_metal_has)": "Zn at 1.88 Å (4 O), Zn at 2.02 Å (4 O), Zn at 2.03 Å (4 O), In at 2.31 Å (4 O)", "from_the_defect_Å": 2.54, "in_the_perfect_film": "Zn at 1.94 Å (4 O), Zn at 1.94 Å (4 O), In at 2.17 Å (5 O), Zn at 2.20 Å (4 O)", "moved_from_there_Å": 0.29, "initial-state_shift_in_r²SCAN_eV": -0.54, "of_which_the_change_from_the_perfect_film_eV": -0.65, "shift_with_the_hole_eV": {"r²SCAN": -0.8, "LAK": -0.85, "HSE06": -0.88}}, {"line": "Zn 2p of atom 68", "is": "the nearest metal to an H on metal", "neighbours": "O at 1.96, 2.03, 2.05 and 2.25 Å; H at 1.77 Å; nearest metal In at 2.95 Å", "from_the_defect_Å": 1.77, "in_the_perfect_film": "O at 1.91, 1.94, 1.98 and 2.11 Å; nearest metal Zn at 3.04 Å", "moved_from_there_Å": 0.21, "initial-state_shift_in_r²SCAN_eV": -0.15, "of_which_the_change_from_the_perfect_film_eV": -0.07, "shift_with_the_hole_eV": {"r²SCAN": -0.51, "LAK": -0.56, "HSE06": -0.55}}, {"line": "In 3d of atom 2", "is": "a metal with a share of the trapped electrons", "neighbours": "O at 2.09, 2.15, 2.19 and 2.45 Å; nearest metal Zn at 2.65 Å", "from_the_defect_Å": 1.82, "in_the_perfect_film": "O at 2.05, 2.06, 2.11, 2.16 and 2.25 Å; nearest metal Ga at 3.07 Å", "moved_from_there_Å": 0.41, "s_electrons_gained_in_r²SCAN": 0.16, "initial-state_shift_in_r²SCAN_eV": -0.54, "of_which_the_change_from_the_perfect_film_eV": -0.14, "shift_with_the_hole_eV": {"r²SCAN": -1.19, "LAK": -1.22, "HSE06": -1.3}}, {"line": "Zn 2p of atom 52", "is": "a metal with a share of the trapped electrons", "neighbours": "O at 1.94, 2.01 and 2.20 Å; nearest metal In at 2.65 Å", "from_the_defect_Å": 1.89, "in_the_perfect_film": "O at 1.92, 1.97, 1.98 and 2.12 Å; nearest metal Ga at 2.98 Å", "moved_from_there_Å": 0.26, "s_electrons_gained_in_r²SCAN": 0.07, "initial-state_shift_in_r²SCAN_eV": 0.61, "of_which_the_change_from_the_perfect_film_eV": 0.52, "shift_with_the_hole_eV": {"r²SCAN": -0.27, "LAK": -0.36, "HSE06": -0.34}}], "other_atoms_within_4_Å": {"columns": "the atom (and its neighbours), its distance from the defect in Å, its initial-state shift in r²SCAN, and the change in that from the perfect film, in eV", "rows": ["In 15 (4 O and 1 H, was 5 O) 1.85 -0.58 -0.17", "Ga 44 (5 O, was 6 O) 2.34 -0.21 0.25", "O 100 (InGaZn) 2.45 -0.73 -0.13", "O 98 (GaZn2) 2.55 -0.37 -0.09", "O 93 (InGa2) 2.67 -0.68 -0.12", "O 101 (InGaZn) 2.79 -0.42 -0.15", "O 128 (In2Zn) 2.83 -0.84 -0.20", "O 136 (InGa2Zn) 2.85 0.05 0.15", "O 91 (InGaZn2) 3.10 0.00 -0.01", "O 95 (InGa3) 3.14 0.37 0.03", "Ga 29 (4 O) 3.25 -0.04 0.03", "O 119 (InGaZn) 3.28 -0.58 -0.33", "Ga 38 (4 O) 3.30 0.10 0.01", "In 10 (6 O) 3.49 0.04 0.07", "O 73 (InZn2) 3.70 -0.61 0.05", "O 72 (GaZn3) 3.83 0.19 0.01", "O 161 (Ga2Zn) 3.83 0.18 -0.41", "O 108 (In2Ga) 3.88 -0.08 -0.20", "Zn 61 (4 O) 3.90 -0.16 -0.28", "Zn 57 (4 O) 3.90 -0.27 -0.28", "Ga 31 (4 O) 3.96 -0.16 -0.07", "O 141 (InGaZn) 3.99 -0.63 -0.05"]}, "initial-state_shifts_in_r²SCAN_of_the_cell's_95_O": {"mean_change_from_the_perfect_film_of_the_15_within_4_Å_eV": -0.14, "greatest_eV": {"here": 0.61, "at_the_same_sites_in_the_perfect_film": 0.68}, "number_over_+0.8_eV": {"here": 0, "at_the_same_sites_in_the_perfect_film": 0}}, "rough_addition_to_the_shifts_beside_the_defect_if_it_were_alone,_with_no_background_or_free_carriers,_as_a_point_charge_in_the_film's_calculated_static_permittivity_eV": -0.2, "mean_seconds_for_one_hole_on_16_vCPUs,_with_the_last_two_starting_from_r²SCAN's_orbitals": {"the start in PBEsol": 254, "r²SCAN": 482, "LAK": 520, "HSE06": 2834}, "run_times": ["r²SCAN ground state, with core levels and field gradients, in VASP, 2 runs (168 atoms): 502 to 787 s each on 16 vCPUs (AMD EPYC).", "single points with a core hole in r²SCAN, then LAK, then HSE06, in VASP, 4 runs (168 atoms): 3,168 to 4,838 s each on 16 vCPUs (AMD EPYC, Intel Xeon).", "LAK ground state, with core levels and field gradients, in VASP (168 atoms): 700 s on 16 vCPUs (Intel Xeon).", "HSE06 ground state, with core levels and field gradients, in VASP (168 atoms): 2,882 s on 16 vCPUs (AMD EPYC)."]}